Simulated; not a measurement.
{"formula": "AgInGeSe4", "space_group": "I-4", "property": "quasiparticle band gap", "method": {"name": "G₀W₀ from r²SCAN with the DFT code's correction for the incomplete basis, without phonons or spin–orbit coupling, but for the values that name the coupling", "program": "The DFT code, with the basis correction from", "known_error": "In our tests on 29 compounds of Ag, G₀W₀ from r²SCAN with the basis correction and the self-energy's diagonal alone missed 16 measured band gaps by 0.2 eV on average (by 7% in the median) and by 0.4 at worst, and was too wide in 4 and too narrow in 12. It lay from 0.27 eV below to 0.70 eV above the 13 measured optical gaps, which excitons can lower, and differed from them by 9% in the median. Spin–orbit coupling was included in those tests."}, "notes": ["For the gap with spin–orbit coupling, each band edge is moved as the coupling moves it in r²SCAN."], "structure": {"cell": {"a": 5.772, "c": 10.904}, "sites": [["Ag", "2a", 0, 0, 0], ["In", "2c", 0, 0.5, 0.25], ["Ge", "2b", 0, 0, 0.5], ["Se", "8g", 0.2012, 0.2572, 0.6324]], "relaxed_in": "r²SCAN+rVV10", "starting_structure": "a calculated one from the Materials Project"}, "values": {"band_gap_eV": 2.09, "gap_type": "direct", "valence_top_at": "Γ", "conduction_bottom_at": "Γ", "least_direct_gap_eV": 2.09, "numerical_error_eV": 0.25, "quasiparticle_weight_at_valence_top": 0.76, "quasiparticle_weight_at_conduction_bottom": 0.79, "gap_between_the_same_states_in_r²SCAN_eV": 1.38, "gap_between_the_same_states_with_bare_exchange_eV": 7.3, "band_gap_with_spin_orbit_eV": 2.01, "least_direct_gap_with_spin_orbit_eV": 2.01}, "measured": ["Measured on AgInGeSe4 (tetragonal): band gap 1.58 eV."], "ground_state": {"method": "r²SCAN+rVV10", "program": "dft", "energy_above_hull_meV_per_atom": 0, "band_gap_eV": 1.36, "magnetic_order": "none"}, "notes_on_the_results": {"notes": ["G₀W₀ starts from r²SCAN without rVV10, whose gap on this structure is 1.38 eV.", "On 64 k-points, with the screening and the empty bands cut off at 100 eV, G₀W₀'s gap is an unconverged 2.00 eV between the final edge states. Extrapolating the mesh, from 32 and 64 points, changes that by +0.02 eV. The DFT code's own correction for the incomplete basis, taken from two further runs on that finer mesh, one without it and one with it and with the program's own choice of bands and screening cutoff, changes it by +0.08 eV. The numerical error is about ±0.25 eV, mostly from the basis. The basis's share of that error isn't measured for this crystal, but is taken as 40% of the correction, and at least 0.25 eV.", "The compact d levels of Ag converge very slowly with the basis in GW, so where they form a band edge, the gap rests on the DFT code's correction for that basis, and may be off by a few tenths of an eV.", "As is usual, this G₀W₀ takes only the self-energy's diagonal, and linearises the quasiparticle equation. The weights Z are from the runs without the basis correction.", "The DFT code gives the quasiparticle levels and their correction for the basis, and our own scripts extrapolate them in k-points and interpolate them onto a denser mesh of k-points."]}, "run_times": {"this_property": ["G₀W₀@r²SCAN quasiparticle energies with their ground state (7 atoms, 32 k-points, 468 bands, 100 eV screening cutoff): 25 s on 4 vCPUs (AMD EPYC).", "G₀W₀@r²SCAN quasiparticle energies with their ground state (7 atoms, 4×4×4 k-mesh, 468 bands, 100 eV screening cutoff): 15 s on 16 vCPUs (AMD EPYC).", "r²SCAN+rVV10 single point with band energies (7 atoms, 4×4×4 k-mesh, bands at 11 k-points): 6 s on 4 vCPUs (Intel Xeon 6975P-C).", "G₀W₀@r²SCAN quasiparticle energies without the basis correction, with their ground state (7 atoms, 4×4×4 k-mesh, 468 bands, 100 eV screening cutoff): 2.6 min on 4 vCPUs (Intel Xeon).", "G₀W₀@r²SCAN quasiparticle energies with the basis correction, with their ground state (7 atoms, 4×4×4 k-mesh, 300 bands, 100 eV screening cutoff): 2.7 min on 4 vCPUs (Intel Xeon).", "r²SCAN single point, 2 runs (7 atoms): 7 s (4×4×4 k-mesh) and 16 s (200 k-points) on 4 vCPUs (AMD EPYC).", "r²SCAN single point with band energies, 3 runs (7 atoms, 4×4×4 k-mesh): from 4 s (bands at 1 k-point) to 15 s (bands at 62 k-points) on 4 vCPUs (AMD EPYC), summing to 30 s.", "r²SCAN+SOC single point with band energies (7 atoms, 4×4×4 k-mesh, with a search for the band edges over many further k-points): 35 s on 4 vCPUs (Intel Xeon 6975P-C).", "r²SCAN+rVV10 single point with band energies (7 atoms, 4×4×4 k-mesh, bands at 1 k-point): 8 s on 4 vCPUs (AMD EPYC).", "Together these used 34 vCPU-minutes."]}}